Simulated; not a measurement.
{"formula": "La2NiGa2", "space_group": "C2/m", "property": "plasma frequency and Fermi velocity", "method": {"name": "r²SCAN", "program": "The DFT code and BoltzTraP2 26.3.1", "known_error": "In our tests on 28 metals, its plasma frequencies missed the measured ones by 13% in the median and were mostly too high, most of all in the magnets Fe and FeSn, at 1.7 and 2.6 times the measured."}, "notes": ["BoltzTraP2 interpolated the bands from 263 irreducible k-points. The sums over the Fermi surface are at 300 K, without spin–orbit coupling. The plasma frequency is Drude's, unscreened. All electrons are taken to have one mean free path λ, which isn't calculated. Correlations that make electrons heavier are left out."], "values": {"plasma_frequency_eV": 2.72, "rms_fermi_velocity_1e5_m_per_s": 2.97, "resistivity_times_mean_free_path_1e-16_ohm_m2": 21.6, "lowest_plasma_frequency_eV": 1.75, "highest_plasma_frequency_eV": 3.71, "resistivity_times_mean_free_path_along_best_axis_1e-16_ohm_m2": 12.9, "resistivity_times_mean_free_path_along_worst_axis_1e-16_ohm_m2": 44.0}, "structure": {"cell": {"a": 11.765, "b": 3.869, "c": 11.797, "beta": 116.64}, "sites": [["La", "4i", 0.0974, 0, 0.3835], ["La", "4i", 0.2792, 0, 0.8567], ["Ni", "4i", 0.4382, 0, 0.1996], ["Ga", "4i", 0.0298, 0, 0.91], ["Ga", "4i", 0.3839, 0, 0.3874]], "relaxed_in": "r²SCAN", "starting_structure": "a calculated one from the Alexandria database"}, "ground_state": {"method": "r²SCAN", "program": "dft", "energy_above_hull_meV_per_atom": 70, "magnetic_order": "none"}, "notes_on_the_results": {"notes": ["The plasma frequency is 3.71 eV along b, 2.32 at 9° from the normal to the ab plane and 1.75 at 9° from a, with a root mean square of 2.72. On their own k-mesh, these sums have 0.77 states per eV and atom at the Fermi level.", "The resistivity times λ is 12.9 × 10⁻¹⁶ Ω m² along b, 26.1 at 7° from the normal to the ab plane and 44.0 at 7° from a, with a harmonic mean of 21.6."]}, "run_times": {"this_property": ["r²SCAN single point with band energies, 3 runs (10 atoms, 240 k-points): from 14 s (bands at 96 k-points) to 33 s (bands at 320 k-points) on 16 vCPUs (AMD EPYC), summing to 73 s.", "BoltzTraP2, band interpolation and Boltzmann transport, 2 runs (10 atoms, 7 bands): 4 s (96 irreducible k-points) and 5 s (263 irreducible k-points) on 4 vCPUs (Intel Xeon).", "Together these used 20 vCPU-minutes."]}}